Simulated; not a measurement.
{"formula": "Zn4InGa", "space_group": "F-43m", "property": "plasma frequency and Fermi velocity", "method": {"name": "r²SCAN", "program": "The DFT code and BoltzTraP2 26.3.1", "known_error": "In our tests on 28 metals, its plasma frequencies missed the measured ones by 13% in the median and were mostly too high, most of all in the magnets Fe and FeSn, at 1.7 and 2.6 times the measured."}, "notes": ["BoltzTraP2 interpolated the bands from 455 irreducible k-points. The sums over the Fermi surface are at 300 K, without spin–orbit coupling. The plasma frequency is Drude's, unscreened. All electrons are taken to have one mean free path λ, which isn't calculated. Correlations that make electrons heavier are left out."], "values": {"plasma_frequency_eV": 9.72, "rms_fermi_velocity_1e5_m_per_s": 13.8, "resistivity_times_mean_free_path_1e-16_ohm_m2": 7.47}, "structure": {"cell": {"a": 7.423}, "sites": [["Zn", "16e", 0.6246, 0.6246, 0.6246], ["In", "4a", 0, 0, 0], ["Ga", "4c", 0.25, 0.25, 0.25]], "relaxed_in": "r²SCAN", "starting_structure": "a calculated one from the Alexandria database"}, "ground_state": {"method": "r²SCAN", "program": "dft", "energy_above_hull_meV_per_atom": 120, "magnetic_order": "none"}, "notes_on_the_results": {"notes": ["On their own k-mesh, these sums have 0.32 states per eV and atom at the Fermi level."]}, "run_times": {"this_property": ["r²SCAN single point with band energies, 6 runs (6 atoms, 432 k-points): from 8 s (bands at 35 k-points) to 28 s (bands at 320 k-points) on 4 vCPUs (AMD EPYC), summing to 1.9 min.", "r²SCAN single point with band energies (6 atoms, 432 k-points, bands at 455 k-points): 13 s on 16 vCPUs (AMD EPYC).", "BoltzTraP2, band interpolation and Boltzmann transport, 4 runs (6 atoms): from 12 s (5 bands, 35 irreducible k-points) to 19 s (6 bands, 172 irreducible k-points) on 4 vCPUs (AMD EPYC), summing to 58 s.", "Together these used 15 vCPU-minutes."]}}